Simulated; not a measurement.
{"formula": "Zr3Ni2Pd2Sb4", "space_group": "Pm", "property": "Mössbauer parameters", "of": {"nucleus": "121Sb"}, "method": {"name": "r²SCAN", "program": "dft", "known_error": "In our tests its isomer shifts missed 16 measured ones by 0.5 mm/s on average, and its quadrupole couplings missed 83 measured ones of various elements, three of them Sb's, by 10% in the median."}, "notes": ["The parameters are for atoms at rest. Velocities are for the γ ray of 37.13 keV. The coupling is eQVzz, for the ground level's tabulated quadrupole moment Q of −543 mb (Stone, IAEA, INDC(NDS)-0833, 2021). A site's number counts its element's sites in the structure's order.", "The isomer shift is against InSb, from the density at the nucleus by a straight line that is fitted to the measured shifts of 16 sites. In our tests that line put InSb itself at +0.47 mm/s, and not at zero. How well it ranks similar crystals hasn't been tested.", "Spin–orbit coupling is left out, which can move the gradients at and beside Sb. In our tests it moved some heavy elements' by next to nothing, and Bi's in Bi₂Se₃ by over half."], "values": {"sites": {"Sb1": {"isomer_shift_mm_per_s": 1.7, "quadrupole_coupling_mm_per_s": 2.08, "Vzz_1e21_V_per_m2": -4.73, "asymmetry": 0.51, "Vzz_axis": "along b"}, "Sb2": {"isomer_shift_mm_per_s": 1.51, "quadrupole_coupling_mm_per_s": 9.16, "Vzz_1e21_V_per_m2": -20.9, "asymmetry": 0.65, "Vzz_axis": "towards a neighbouring Zr"}, "Sb3": {"isomer_shift_mm_per_s": 1.79, "quadrupole_coupling_mm_per_s": -7.88, "Vzz_1e21_V_per_m2": 18.0, "asymmetry": 0.05, "Vzz_axis": "towards a neighbouring Pd"}, "Sb4": {"isomer_shift_mm_per_s": 2.44, "quadrupole_coupling_mm_per_s": -4.32, "Vzz_1e21_V_per_m2": 9.85, "asymmetry": 0.4, "Vzz_axis": "at 24° to its shortest bond (to Ni)"}}, "mean_isomer_shift_mm_per_s": 1.86}, "structure": {"cell": {"a": 6.915, "b": 4.145, "c": 7.688, "beta": 90.27}, "sites": [["Zr", "1a", 0, 0, 0], ["Zr", "1a", 0.477, 0, 0.9081], ["Zr", "1b", 0.5398, 0.5, 0.4968], ["Ni", "1a", 0.4023, 0, 0.2594], ["Ni", "1b", 0.623, 0.5, 0.1438], ["Pd", "1a", 0.8624, 0, 0.6337], ["Pd", "1b", 0.1738, 0.5, 0.7726], ["Sb", "1a", 0.2512, 0, 0.5667], ["Sb", "1a", 0.7736, 0, 0.3017], ["Sb", "1b", 0.2551, 0.5, 0.128], ["Sb", "1b", 0.7614, 0.5, 0.8313]], "relaxed_in": "r²SCAN", "starting_structure": "a calculated one from the Open Quantum Materials Database"}, "ground_state": {"method": "r²SCAN", "program": "dft", "energy_above_hull_meV_per_atom": 108, "magnetic_order": "none"}, "notes_on_the_results": {"notes": ["By Löwdin's projections, Sb2's valence shell holds 1.58 s and 3.72 p electrons, of which the p orbital along the axis of Vzz holds 1.32 electrons, and the two across it 1.20 each on average; Sb3's valence shell holds 1.54 s and 3.69 p electrons, of which the p orbital along the axis of Vzz holds 1.15 electrons, and the two across it 1.27 each on average; Sb4's valence shell holds 1.49 s and 3.79 p electrons, of which the p orbital along the axis of Vzz holds 1.24 electrons, and the two across it 1.28 each on average. These counts move charge from anions to cations, so they compare only between sites with like neighbours, and to about 0.03 electron. In our tests an imbalance of under 0.2 electron followed the gradient poorly. In a few test crystals an s electron was worth about −19 mm/s of shift, and a p electron +1."]}, "run_times": {"this_property": ["r²SCAN single point with electric field gradients, 2 runs (11 atoms): 27 s (384 k-points) and 59 s (840 k-points) on 16 vCPUs (AMD EPYC).", "r²SCAN single point (11 atoms, 384 k-points): 35 s on 16 vCPUs (AMD EPYC).", "Together these used 32 vCPU-minutes."]}}